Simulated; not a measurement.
{"formula": "Li3As", "space_group": "P6_3/mmc", "property": "spin–orbit splittings at the band edges", "method": {"name": "r²SCAN with spin–orbit coupling", "program": "dft", "known_error": "In our tests on 11 semiconductors with no atom heavier than tellurium, r²SCAN's split-off energies were typically 5% under the measured ones (in Carrier and Wei, arXiv:cond-mat/0403409), while its gaps are usually too narrow, and its spin splittings have had only one test against measurement (Sakano et al., arXiv:1205.3005)."}, "notes": ["The bands, and so the gap, were made self-consistent with spin–orbit coupling, with no atom moved.", "The crystal has an inversion, which with time reversal keeps every level twofold, so no band's spins are split."], "caution": "The crystal's structure or ground state is in some doubt; see the notes after the results.", "values": {"r²SCAN_gap_without_the_coupling_eV": 1.05, "r²SCAN_gap_with_the_coupling_eV": 0.96, "valence_top_at": "Γ", "conduction_bottom_at": "K", "valence_spin_splitting_meV": 0, "valence_spin_splitting_coefficient_α_eV_Å": 0, "conduction_spin_splitting_meV": 0, "conduction_spin_splitting_coefficient_α_eV_Å": 0}, "structure": {"cell": {"a": 4.353, "c": 7.772}, "sites": [["Li", "2b", 0, 0, 0.25], ["Li", "4f", "1/3", "2/3", 0.5848], ["As", "2c", "1/3", "2/3", 0.25]], "relaxed_in": "r²SCAN", "starting_structure": "a measured one from the Crystallography Open Database"}, "ground_state": {"method": "r²SCAN", "program": "dft", "energy_above_hull_meV_per_atom": 0, "magnetic_order": "none"}, "notes_on_the_results": {"notes": ["Without the coupling, neither edge is a threefold level that lies clear of the other bands, so no split-off energy is given.", "The remaining notes are on the crystal's structure and ground state.", "Learned potentials relaxed some other structures of this formula and put them higher, and DFT didn't calculate them, so one may still be lower.", "At its size, the gap in r²SCAN is typically 20 to 40% too narrow, by our tests, and can be under half the real one."]}, "run_times": {"this_property": ["r²SCAN+SOC single point with band energies (8 atoms, 81 k-points, with a search for the band edges over many further k-points): 6 s on 16 vCPUs (AMD EPYC)."]}}